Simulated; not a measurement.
{"formula": "Sc3SnO", "space_group": "P4/mbm", "property": "Bader charges", "method": {"name": "r²SCAN, with Bader's analysis of the density", "program": "our DFT code", "known_error": "In our tests on over 100 crystals, our DFT code's and VASP's mean charges of an element differed by 0.01 e in the median, and by about 0.3 e at most, in perchlorates, where our DFT code's match a calculation with all the electrons."}, "notes": ["Sites are numbered by element in the order of the structure's list, and are given only where an element's atoms differ by 0.05 e or more.", "A Bader charge is not an oxidation state: in a salt it's usually smaller, and in an alloy it also counts how the atoms share the space.", "Our own script averages the atoms' charges, and gives any maximum of the density on a bond between two like atoms of a non-metal or metalloid to those atoms.", "Electrons between the atoms, as in an electride, count as an atom's unless the density has a maximum there.", "The values leave out spin–orbit coupling."], "structure": {"cell": {"a": 6.143, "c": 4.681}, "sites": [["Sc", "2a", 0, 0, 0], ["Sc", "4h", 0.2037, 0.7037, 0.5], ["Sn", "2d", 0, 0.5, 0], ["O", "2b", 0, 0, 0.5]], "relaxed_in": "r²SCAN", "starting_structure": "a calculated one from the Alexandria database"}, "values": {"mean_charges_e": {"Sc": 1.35, "Sn": -2.47, "O": -1.57}, "charges_of_unlike_sites_e": {"Sc1": 1.38, "Sc2": 1.33}, "mean_basin_volumes_Å3": {"Sc": 12.5, "Sn": 38.4, "O": 12.6}}, "ground_state": {"method": "r²SCAN", "program": "our DFT code", "energy_above_hull_meV_per_atom": 61, "magnetic_order": "none"}, "run_times": {"this_property": ["Our DFT code, r²SCAN single point with Bader charges (10 atoms, 504 k-points): 29 s on 4 vCPUs (Intel Xeon)."]}}